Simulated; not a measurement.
{"series": "Ru(dmpd)2* + O* → Ru(CH3C(CH)CHC(CH2)CH3)(dmpd)* + OH* (dmpd is 2,4-dimethylpentadienyl, C7H11) on Ru(10-15)", "what_changes": "the layer that covers the face", "about": "These values are gathered from the members' own records, and the series may have further members that aren't given here. A pair of members is compared in the methods that have both. The methods disagree on it if two put it in opposite orders, each by more than any stated margin, and it's otherwise too close to tell if one is within that margin. Signs are counted likewise. A percentage is null where the mean size is within the margin. Agreement between methods doesn't show that they're right.", "quantities": [{"quantity": "the top above the reactants, in eV", "methods_and_checks": ["Plane-wave PAW DFT. rev-vdW-DF2 made the structures and vibrations, from starts that learned potentials proposed, and r²SCAN+rVV10, optB88-vdW and RPBE are single points on those structures. optB88-vdW is close kin to rev-vdW-DF2, so their agreement shows little. RPBE has no dispersion, so it binds large fragments too weakly, to the slab and to each other. A star marks what is adsorbed. Energies are electronic, with no zero-point energy unless they say so. PET-MAD ran with D3 dispersion. A covered cell keeps its whole layer, and no barrier to getting through that is counted. Against 15 barriers of small molecules on Ru, Rh, Ir and NiAl, derived from measurements (three are those of functionals that match molecular beams, one of them RPBE), the mean absolute error was 0.41 eV (46% of the mean size) in rev-vdW-DF2, 0.50 (55%) in r²SCAN+rVV10, 0.35 (39%) in optB88-vdW and 0.16 (18%) in RPBE. On average rev-vdW-DF2 put the 7 from the gas 0.56 eV (77%) too low, the 5 splittings on the surface 0.29 eV (31%) too low and the 3 recombinations 0.28 eV (22%) too high. In rev-vdW-DF2, 29 differences between them of over 0.2 eV (0.87 on average) were 58% off, and 86% had the right sign. So rev-vdW-DF2 missed our pass mark (0.2 eV and 25%, with differences under 50% off and 85% right in sign). RPBE met it. Trends between faces are barely tested. No measured case had a halogen, a precursor or a large ligand, or was on Mo or a silicide. That check is of clean faces. Among spectators only two values were checked, water's binding among O on Ru and CO's barrier to burning among O on Rh (with 0.44 of a layer, against the measured 0.5), and the mean absolute error was 0.18 eV (20% of the mean size) in rev-vdW-DF2, 0.33 (37%) in r²SCAN+rVV10, 0.18 (21%) in optB88-vdW and 0.27 (30%) in RPBE. These are too few for a pass."], "members": [{"member": "none", "rev-vdW-DF2": 1.66, "r²SCAN+rVV10": 1.71, "optB88-vdW": 1.67, "RPBE": 1.6}, {"member": "O*, 10 in the cell, or 5.9 a nm²", "note": "Its own record lists doubts. ", "rev-vdW-DF2": 1.66, "r²SCAN+rVV10": 1.77, "optB88-vdW": 1.75, "RPBE": 1.61}], "agreement": {"margin": 0.05, "all methods but RPBE": {"on_each_member's_sign": {"agree": 2, "disagree": 0}, "on_each_pair's_order": {"agree": 0, "disagree": 0, "too_close_to_tell": 1}}, "all methods": {"on_each_member's_sign": {"agree": 2, "disagree": 0}, "on_each_pair's_order": {"agree": 0, "disagree": 0, "too_close_to_tell": 1}}, "r²SCAN+rVV10 against rev-vdW-DF2": {"on_each_member's_sign": {"agree": 2, "disagree": 0}, "on_each_pair's_order": {"agree": 0, "disagree": 0, "too_close_to_tell": 1}, "mean_difference": 0.08, "mean_absolute_difference_as_percent_of_the_mean_size": 4.8, "mean_absolute_difference_in_changes_between_members_as_percent_of_their_mean_size": null}, "optB88-vdW against rev-vdW-DF2": {"on_each_member's_sign": {"agree": 2, "disagree": 0}, "on_each_pair's_order": {"agree": 0, "disagree": 0, "too_close_to_tell": 1}, "mean_difference": 0.05, "mean_absolute_difference_as_percent_of_the_mean_size": 3.0, "mean_absolute_difference_in_changes_between_members_as_percent_of_their_mean_size": null}, "RPBE against rev-vdW-DF2": {"on_each_member's_sign": {"agree": 2, "disagree": 0}, "on_each_pair's_order": {"agree": 0, "disagree": 0, "too_close_to_tell": 1}, "mean_difference": -0.055, "mean_absolute_difference_as_percent_of_the_mean_size": 3.3, "mean_absolute_difference_in_changes_between_members_as_percent_of_their_mean_size": null}}}]}